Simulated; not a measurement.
{"formula": "GaN", "space_group": "F-43m", "property": "barrier to an ion's migration", "of": {"ion": "N", "charge": -3, "mechanism": "vacancy", "path": "the easiest"}, "method": {"name": "r²SCAN in a supercell, on paths from nudged elastic bands in the learned potential PET-MAD", "program": "The DFT code, with UPET 0.3.1 and ASE 3.30 for the paths"}, "notes": ["The barrier is the least energy, above the lowest form of one isolated vacancy, at which the hops that were found join into an endless path. The energy to make the vacancy, its binding to other defects, and zero-point motion are left out.", "The supercell has 54 atoms and repeats every 9.5 Å, with the crystal's lattice held. The vacancy is made by removing N³⁻, against a uniform background charge, so no polaron goes with it. A real vacancy may take a lower charge than that.", "The potential's own figures come from structures that the learned potential PET-MAD relaxed and DFT didn't. The potential was trained on r²SCAN, and has no notion of charge.", "The search follows a limited number of forms and hops, and can miss a lower path.", "Fixed settings of the search for hops, unless a run says otherwise: BFGS relaxes the defect's forms to 0.015 eV/Å or for 150 steps, whichever comes first. Each hop is first relaxed halfway along, in up to 5 of the roomiest ways past the atoms in between. Only hops that may bear on a barrier, and a few more, get a band, by one of those ways. Another way gets one only if its middle lies below that band's top, so a lower way can be missed. A band starts with 5 to 9 images between its ends, and has springs of 1 eV/Å² and the improved tangent. FIRE moves it to 0.3 eV/Å or for 25 steps, and then, with its top image climbing and looser limits for the others, to 0.04 eV/Å or for 80 steps. A band that passes a resting place is split there. A top image that hasn't settled is then moved on its own, by BFGS. A hop is given up if its ends relax to other places, if over 0.12 eV/Å is left on its top image, or if an atom jumps over 2.2 Å between images. In a larger cell BFGS relaxes each form and saddle to 0.01 eV/Å or for 110 steps, with a saddle kept from moving along its band. Any band still running 120 minutes into the search is stopped, and so is any relaxation at 180 minutes.", "Fixed settings of DFT's correction of a hop: it takes up to 10 quasi-Newton steps, which start from the potential's force constants and move no atom over 0.2 Å. They end once the next is predicted to change the energy by under 0.02 eV, or 0.06 after the last that is allowed, and that change is added. A saddle whose first forces reach 0.15 eV/Å (rms) is also tested by a step off it, if any step is left.", "The remaining notes are on the crystal's structure and ground state.", "The gap in r²SCAN is typically 20 to 30% too narrow, by our tests."], "caution": "Some of these results are doubtful; see the notes after them.", "values": {"barrier_eV": 2.8, "path_crosses_the_crystal": "in all three directions", "hops_calculated_in_DFT": [{"between": "two N sites", "length_Å": 3.18, "direction": "along ⟨110⟩", "saddle_above_the_lowest_form_eV": 2.8}], "neighbours_of_the_moving_ion": {"at_the_limiting_saddle": "1 Ga at 1.84 Å, 4 more Ga at 2.33 Å and 2 N at 2.68 Å", "nearest_other_atom_there": "Ga at 3.18 Å", "nearest_Ga_there_had_they_not_moved": "1.49 Å", "nearest_Ga_when_it_is_on_its_lattice_site": "4 at 1.95 Å"}, "by_the_learned_potential_alone": {"barrier_without_size_correction_eV": 4.28, "energies_along_the_limiting_hop_without_size_correction_eV": [0.0, 1.05, 2.92, 4.28, 3.1, 1.13, 0.0], "limiting_hop_bows_by_Å": 0.3}}, "structure": {"cell": {"a": 4.498}, "sites": [["Ga", "4a", 0, 0, 0], ["N", "4c", 0.25, 0.25, 0.25]], "relaxed_in": "r²SCAN", "starting_structure": "a calculated one from the Open Quantum Materials Database"}, "ground_state": {"method": "r²SCAN", "program": "dft", "energy_above_hull_meV_per_atom": 7, "magnetic_order": "none"}, "notes_on_the_results": {"notes": ["The barrier isn't corrected for the strain between the defect and its periodic copies, which is often worth 0.1 eV. The potential's correction, from a cell of 324 atoms (16.5 Å), wasn't applied, since the potential misses r²SCAN's energy for a form or saddle here by over 0.2 eV. By a sum over point charges, the charge's interaction with its copies makes the barrier too high by about 2.2 eV divided by the static permittivity, which wasn't calculated.", "On the potential's vacancy and saddle, r²SCAN found forces of 0.69 eV/Å (rms). Relaxing them in r²SCAN moved atoms by up to 0.39 Å. That took 5 steps for the vacancy and 4 steps for the saddle.", "Of 2 candidate hops, the potential has a finished band for 1. Those with no finished band include one of 4.50 Å along ⟨100⟩, whose roughly relaxed middle lies at 7.16 eV.", "The saddle that limits the potential's easiest path in the larger cell lies there at 4.11 eV, against 4.28 eV in the supercell, so the cell's size may matter more than usual. The potential's own barrier is rough, as any over 3 eV is, since a potential learns few cells that are so squeezed.", "In the supercell the potential has 4.28 eV for the saddle that limits its own easiest path, and on the same structures, with no atom moved, a second potential, PET-OMat, has 3.77 eV.", "The remaining notes are on the crystal's structure and ground state.", "The crystal lies 7 meV per atom above another structure of this formula, one from the Materials Project in space group P6_3mc."]}, "run_times": {"this_property": ["The learned potential PET-MAD, relaxations and nudged elastic bands for a vacancy's hops, then single points of the smaller cell in PET-OMat (53 atoms, at least 1 path, minima and saddles relaxed again with 323 atoms): 3.7 min on 16 vCPUs (AMD EPYC).", "The learned potential PET-MAD, finite-difference Hessian to precondition DFT's steps, 2 runs (53 atoms): 50 s each on 4 vCPUs (AMD EPYC).", "r²SCAN single point, 11 runs (53 atoms, 1 k-point, charged cell): 10 to 15 s each on 4 vCPUs (AMD EPYC), summing to 2.1 min.", "Together these used 74 vCPU-minutes."]}}